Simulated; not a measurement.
{"formula": "La8CoIr2", "space_group": "C2/m", "property": "relaxed structure and formation energy", "method": {"name": "r²SCAN", "program": "dft", "known_error": "On alloys and other crystals with few anions or none in our tests, it missed measured formation enthalpies by 0.05 eV per atom and volumes by 1.5% on average. Its competing phases and elements may have used any of our builds. Put on one zero, their energies agreed within 0.13 meV per atom in nine of ten, but about one magnetic run in fifty ended in another state."}, "notes": ["A learned potential took the relaxation's first steps, and DFT finished it. No distortion of lower symmetry was looked for, except any that an order of spins or orbitals brings, so the crystal may be unstable against one.", "The values with spin–orbit coupling rest on a further run, with no atom moved. All the others leave it out.", "The hull is built from a list of measured and predicted phases of these elements, in the same method. Most of those were relaxed by a learned potential and then loosely by DFT, which in a few left the potential's cell as it was.", "In our tests the cohesive energies of 22 transition metals missed by 0.4 eV per atom on average, and a compound carries its elements' errors in proportion.", "The states at the Fermi level are averaged over about 0.1 eV.", "A label such as La1 counts that element's sites, in the structure's order.", "The formation energy is relative to double hcp La, ferromagnetic fcc Co (lower in r²SCAN than its usual form) and fcc Ir.", "Our list of phases has no other structure of this formula, so none was compared.", "r²SCAN puts the magnetic metals Cr, Fe and Co too low in energy beside many of their compounds, so one that has been made can seem unstable, most of all where that element is among its competing phases. In our tests, the formation energies of CoSb, Co₂P, Zr₂Co, HfCo₂, FeGe, FeSi and Cr₃Si lay about 0.1 to 0.2 eV per atom above measured ones, but those of Pt's alloys with Cr or Fe (CrPt₃, FePt, FePt₃ and Fe₃Pt) lay about as far below."], "structure": {"cell": {"a": 12.509, "b": 8.876, "c": 6.68, "beta": 103.28}, "sites": [["La", "4i", 0.1529, 0, 0.8044], ["La", "4i", 0.4143, 0, 0.2303], ["La", "8j", 0.1312, 0.2042, 0.2872], ["Co", "2a", 0, 0, 0], ["Ir", "4i", 0.3127, 0, 0.5631]], "relaxed_in": "r²SCAN", "before_relaxation": {"source": "a calculated one from the Alexandria database", "space_group": "C2/m", "cell": {"a": 12.556, "b": 8.933, "c": 6.689, "beta": 105.08}, "sites": [["La", "4i", 0.1455, 0, 0.7804], ["La", "4i", 0.4147, 0, 0.227], ["La", "8j", 0.1367, 0.2053, 0.2719], ["Co", "2a", 0, 0, 0], ["Ir", "4i", 0.3123, 0, 0.5574]]}}, "values": {"formation_energy_eV_per_atom": -0.351, "energy_above_hull_meV_per_atom": 55, "cohesive_energy_eV_per_atom": 4.94, "band_gap_eV": 0.0, "states_at_fermi_level_per_eV_per_atom": 0.8, "unenhanced_sommerfeld_coefficient_mJ_per_K2_per_mol_of_atoms": 1.89, "density_g_per_cm3": 7.15, "volume_Å3_per_atom": 32.81, "magnetic_order": "none", "formation_energy_with_spin_orbit_eV_per_atom": -0.342, "band_gap_with_spin_orbit_eV": 0.0, "states_at_fermi_level_with_spin_orbit_per_eV_per_atom": 0.82, "dimensions_of_bonding": 3, "is_polar": false, "nearest_neighbours_Å": {"La–Co": 2.55, "La–Ir": 2.8}, "neighbours": {"La1": "1 Co at 2.55 Å, 1 Ir at 2.84 Å (Co–La–Ir 176°) and 9 La at 3.76 to 3.91 Å", "La2": "2 Ir at 2.80 and 3.38 Å (106° apart) and 4 La (2 at 3.73, 1 at 3.75 and 1 at 3.81 Å)", "La3": "2 Ir at 2.84 and 3.15 Å, 1 Co at 2.87 Å and 7 La at 3.62 to 3.91 Å", "Co": "6 La (2 at 2.55 and 4 at 2.87 Å, the nearest two 180° apart) [octahedron, uneven bonds, angles 78 to 102°]", "Ir": "7 La at 2.80 to 3.38 Å"}, "lowest_mixture_of_other_formulas": [{"formula": "La5Ir2", "space_group": "C2/c", "share_of_atoms": 0.636, "formation_energy_eV_per_atom": -0.608, "structure_is_from": "the Materials Project"}, {"formula": "La4Co", "space_group": "I4_1/amd", "share_of_atoms": 0.303, "formation_energy_eV_per_atom": -0.05, "structure_is_from": "Alexandria"}, {"formula": "LaCo", "space_group": "P6_3/mmc", "share_of_atoms": 0.061, "formation_energy_eV_per_atom": -0.07, "structure_is_from": "our own calculations"}], "energy_above_that_mixture_meV_per_atom": 55}, "notes_on_the_results": {"notes": ["No lower state came from starting with parallel or opposed spins."]}, "run_times": {"relaxation_and_ground_state": ["The learned potential PET-OMat, first guess at the structure, which DFT may not use (11 atoms): 11 s on 4 vCPUs (AMD EPYC).", "r²SCAN single point, 3 runs (11 atoms): from 26 s (144 k-points, light settings) to 53 s (30 k-points, spin-polarised) on 4 vCPUs (AMD EPYC), summing to 1.8 min.", "r²SCAN single point, 11 runs: from 11 s (11 atoms, 147 k-points, light settings) to 2.6 min (22 atoms, 96 k-points, spin-polarised, light settings) on 16 vCPUs, summing to 8.1 min.", "r²SCAN relaxation (11 atoms, 126 k-points, 8 steps): 38 s on 16 vCPUs (AMD EPYC).", "r²SCAN single point with band energies (11 atoms, 147 k-points, bands at 191 k-points): 44 s on 16 vCPUs (AMD EPYC).", "r²SCAN single point with density of states (11 atoms, 60 k-points, 480-point k-mesh for the density of states): 25 s on 16 vCPUs (AMD EPYC).", "r²SCAN+SOC single point with density of states (11 atoms, 60 k-points, 480-point k-mesh for the density of states): 95 s on 16 vCPUs (AMD EPYC).", "Together these used 3.2 vCPU-hours."]}}